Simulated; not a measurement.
{"formula": "HfCoZn2", "space_group": "Pmmn", "property": "magnetocrystalline anisotropy and orbital moments", "method": {"name": "r²SCAN with spin–orbit coupling, in the projected form, by second variation, summed by tetrahedra", "program": "dft", "known_error": "On 20 ferromagnetic metals in our tests, given their measured structures and orders, it had the measured easy direction for 16 and the anisotropy constant within a factor of two for 10, but another order can reverse its sign. r²SCAN has no unique form for spins that can tilt. On 60 random magnets with small cells, in the DFT code but with smearing, older PAW data and coarser k-meshes, the spin–orbit part in its multicollinear form, which we trust less, differed from the projected form's by a median of 21%, and had the other sign for 6. In the projected form, second variation came within 10% of self-consistent runs for 56 of the 58 of those that had both."}, "notes": ["In the calculated order, spins are opposed in all of the Co–Co pairs at 3.98 Å and in none at 4.32 Å. The real crystal's pattern can be another.", "With so heavy an element, second variation can be a third off a self-consistent result.", "The anisotropy is for 0 K, and includes the dipolar energy. We haven't tested the orbital moments against measurements.", "The remaining notes are on the crystal's structure and ground state.", "r²SCAN puts the magnetic metals Cr, Fe and Co too low in energy beside many of their compounds, so one that has been made can seem unstable, most of all where that element is among its competing phases."], "caution": "The crystal's structure or ground state is in some doubt; see the notes after the results.", "values": {"anisotropy_constant_MJ_per_m3": 0.67, "anisotropy_energy_meV_per_magnetic_atom": 0.24, "easy_axis": "c", "hard_axis": "a", "direction_is_clear_of_the_k_point_error": true, "orbital_moments_μB": {"spins along c": {"Hf": -0.003, "Co": 0.086}, "spins along b": {"Hf": -0.012, "Co": 0.065}}}, "structure": {"origin_choice": 2, "cell": {"a": 4.316, "b": 5.551, "c": 4.869}, "sites": [["Hf", "2a", 0.25, 0.25, 0.1149], ["Co", "2b", 0.25, 0.75, 0.1908], ["Zn", "4e", 0.25, 0.5044, 0.6389]], "relaxed_in": "r²SCAN", "starting_structure": "a guess, made by putting other elements into a known structure and scaling its cell"}, "ground_state": {"method": "r²SCAN", "program": "dft", "energy_above_hull_meV_per_atom": 61, "magnetic_order": "antiferromagnetic"}, "notes_on_the_results": {"notes": ["Spin–orbit coupling is added to the collinear state by second variation. In r²SCAN the spin moments within atomic spheres are Hf ±0.09, Co ±1.25 μB.", "The easiest direction is c. Spins along b cost 0.245 meV per magnetic atom more, and along a, the hardest, 0.376. The barrier between the first two is K = 0.67 MJ/m³, to within about 0.04 from the k-points and how they are summed.", "In meV per magnetic atom, the energy along b less that along c is made of +0.255 from spin–orbit coupling in second variation with smearing, −0.008 from removing the smearing and −0.003 from the dipolar fields between the atoms (without a sample's shape). Half the change in each element's spin–orbit energy is Hf +0.209, Co +0.044, Zn −0.007. That splits what two elements cause together equally between them, and would add up to the first part if second order were exact.", "Orbital moments are means over a site's atoms, projected on orthogonalised (Löwdin) atomic orbitals, in second variation, and positive where parallel to the atom's spin.", "The dipolar part is summed over the spin density of the run without spin–orbit coupling. It leaves out each atom's field on itself, taking an atom to be all the points that lie nearest to it. With touching spheres as the atoms, it would be −0.002 meV per magnetic atom, in place of −0.003.", "In its projected form, r²SCAN sees the spin density only along the direction that is being tested, so a tilt of the spins away from that direction has no exchange field.", "The finest k-mesh has 1,728 points. The directions' energies are summed on it by tetrahedra, which have no smearing but converge more slowly with the k-mesh. The density, the spin and orbital moments and the elements' shares have a Gaussian smearing of 0.1 eV. The PAW data and the cutoff, of 561 eV, are the defaults of the DFT code.", "The remaining notes are on the crystal's structure and ground state.", "Started from a learned potential's guess instead, DFT relaxes the crystal into another form, with space group Pmmn and 14.88 Å³ per atom, which is 11 meV per atom lower, and which the energy above the hull doesn't count.", "Only some starts reach its moments, and DFT often gives such a metal moments that the real one lacks, so this one's may not be real."]}, "run_times": {"this_property": ["r²SCAN single point (16 atoms, 216 k-points, spin-polarised): 55 s on 8 vCPUs (Intel Xeon).", "NumPy and SciPy, dipolar sum over the spin density: 8 s on 8 vCPUs (Intel Xeon).", "r²SCAN single point with force-theorem magnetic anisotropy, continued from the converged state (16 atoms, 216 k-points, 1,728-point k-mesh for the non-self-consistent bands, spin-polarised): 14 min on 8 vCPUs (Intel Xeon).", "Together these used 1.9 vCPU-hours."]}}